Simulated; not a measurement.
{"series": "Ions by the loss of O from VO(OH)ₙ, in the gas", "what_changes": "the number of OH ligands, n", "about": "These values are gathered from the members' own records, and the series may have further members that aren't given here. A pair of members is compared in the methods that have both. The methods disagree on it if two put it in opposite orders, each by more than any stated margin, and it's otherwise too close to tell if one is within that margin. Signs are counted likewise. A percentage is null where the mean size is within the margin. Agreement between methods doesn't show that they're right.", "quantities": [{"quantity": "the threshold at 0 K of dissociative attachment, with the electron on what is lost, in eV", "methods_and_checks": ["A threshold is the least energy that an electron has to bring for the parts at rest, with no barrier or resonance calculated, and a negative one means that the step gives out energy. Single points in PySCF, in a triple-zeta basis with diffuse functions (quadruple zeta for CCSD(T)), on ωB97X-D3(BJ) structures, with a shared spin–orbit shift and, unless the value is vertical, zero-point energy. A member may never have been made. Each ion has the lowest form that any start reached. Other isomers weren't searched for, and may lie lower. Thresholds of attachment aren't checked against measurements."], "members": [{"member": "e⁻ + VO → V + O⁻", "note": "The methods disagree on the spin of V: the sextet is lower in PBE0-D3(BJ) and r²SCAN-D4, by up to 0.53 eV. The relaxed V is taken as the quartet in every method. ωB97M-V is 0.52 eV from CCSD(T) for this value, so the main value is unsure. Its own record has more doubts.", "ωB97M-V": 4.58, "PBE0-D3(BJ)": 5.23, "r²SCAN-D4": 5.64, "B2GP-PLYP-D3(BJ)": 5.06, "CCSD(T)": 5.1}, {"member": "e⁻ + VO(OH) → V(OH) + O⁻", "note": "ωB97M-V is 0.45 eV from CCSD(T) for this value, so the main value is unsure. CCSD(T) is unsure, since its triples move it by 0.68 eV for this value.", "ωB97M-V": 4.85, "PBE0-D3(BJ)": 4.77, "r²SCAN-D4": 4.93, "B2GP-PLYP-D3(BJ)": 5.28, "CCSD(T)": 5.3}, {"member": "e⁻ + VO(OH)2 → V(OH)2 + O⁻", "note": "ωB97M-V is 0.59 eV from CCSD(T) for this value, so the main value is unsure. CCSD(T) is unsure, since its triples move it by 1.03 eV for this value.", "ωB97M-V": 4.28, "PBE0-D3(BJ)": 4.36, "r²SCAN-D4": 4.98, "B2GP-PLYP-D3(BJ)": 4.89, "CCSD(T)": 4.87}, {"member": "e⁻ + VO(OH)3 → V(OH)3 + O⁻", "note": "ωB97M-V is 0.93 eV from CCSD(T) for this value, so the main value is unsure. CCSD(T) is unsure, since its triples move it by 1.44 eV for this value.", "ωB97M-V": 4.21, "PBE0-D3(BJ)": 4.44, "r²SCAN-D4": 5.24, "B2GP-PLYP-D3(BJ)": 5.41, "CCSD(T)": 5.14}], "agreement": {"margin": 0.05, "all methods": {"on_each_member's_sign": {"agree": 4, "disagree": 0}, "on_each_pair's_order": {"agree": 1, "disagree": 4, "too_close_to_tell": 1}}, "PBE0-D3(BJ) against ωB97M-V": {"on_each_member's_sign": {"agree": 4, "disagree": 0}, "on_each_pair's_order": {"agree": 4, "disagree": 2}, "mean_difference": 0.22, "mean_absolute_difference_as_percent_of_the_mean_size": 5.8, "mean_absolute_difference_in_changes_between_members_as_percent_of_their_mean_size": 105.4}, "r²SCAN-D4 against ωB97M-V": {"on_each_member's_sign": {"agree": 4, "disagree": 0}, "on_each_pair's_order": {"agree": 2, "disagree": 3, "too_close_to_tell": 1}, "mean_difference": 0.718, "mean_absolute_difference_as_percent_of_the_mean_size": 16.0, "mean_absolute_difference_in_changes_between_members_as_percent_of_their_mean_size": 147.3}, "B2GP-PLYP-D3(BJ) against ωB97M-V": {"on_each_member's_sign": {"agree": 4, "disagree": 0}, "on_each_pair's_order": {"agree": 3, "disagree": 3}, "mean_difference": 0.68, "mean_absolute_difference_as_percent_of_the_mean_size": 15.2, "mean_absolute_difference_in_changes_between_members_as_percent_of_their_mean_size": 109.9}, "CCSD(T) against ωB97M-V": {"on_each_member's_sign": {"agree": 4, "disagree": 0}, "on_each_pair's_order": {"agree": 4, "disagree": 1, "too_close_to_tell": 1}, "mean_difference": 0.622, "mean_absolute_difference_as_percent_of_the_mean_size": 13.9, "mean_absolute_difference_in_changes_between_members_as_percent_of_their_mean_size": 68.0}}}, {"quantity": "the threshold at 0 K of dissociative ionisation, in eV", "methods_and_checks": ["A threshold is the least energy that an electron has to bring for the parts at rest, with no barrier or resonance calculated, and a negative one means that the step gives out energy. Single points in PySCF, in a triple-zeta basis with diffuse functions (quadruple zeta for CCSD(T)), on ωB97X-D3(BJ) structures, with a shared spin–orbit shift and, unless the value is vertical, zero-point energy. A member may never have been made. Each ion has the lowest form that any start reached. Other isomers weren't searched for, and may lie lower. The check that follows covers only the members that are marked as within it. On 16 measured thresholds of dissociative ionisation (of halomethanes, three hydrides and three carbonyls), ωB97M-V is off by a mean of 0.25 eV (2.1%), which passes the limit of 3% that was set beforehand, as do its trends."], "members": [{"member": "e⁻ + VO → V⁺ + O + 2 e⁻", "note": "ωB97M-V is 0.68 eV from CCSD(T) for this value, so the main value is unsure. CCSD(T) is unsure, since its triples move it by 1.03 eV for this value.", "ωB97M-V": 12.68, "PBE0-D3(BJ)": 12.96, "r²SCAN-D4": 13.5, "B2GP-PLYP-D3(BJ)": 13.12, "CCSD(T)": 13.35}, {"member": "e⁻ + VO(OH) → V(OH)⁺ + O + 2 e⁻", "note": "ωB97M-V is 0.43 eV from CCSD(T) for this value, so the main value is unsure. CCSD(T) is unsure, since its triples move it by 0.82 eV for this value.", "ωB97M-V": 13.05, "PBE0-D3(BJ)": 13.02, "r²SCAN-D4": 13.37, "B2GP-PLYP-D3(BJ)": 13.38, "CCSD(T)": 13.47}, {"member": "e⁻ + VO(OH)2 → V(OH)2⁺ + O + 2 e⁻", "note": "ωB97M-V is 0.60 eV from CCSD(T) for this value, so the main value is unsure. CCSD(T) is unsure, since its triples move it by 1.00 eV for this value.", "ωB97M-V": 13.32, "PBE0-D3(BJ)": 13.33, "r²SCAN-D4": 14.16, "B2GP-PLYP-D3(BJ)": 13.85, "CCSD(T)": 13.92}, {"member": "e⁻ + VO(OH)3 → V(OH)3⁺ + O + 2 e⁻", "note": "ωB97M-V is 0.60 eV from CCSD(T) for this value, so the main value is unsure. CCSD(T) is unsure, since its triples move it by 0.94 eV for this value.", "ωB97M-V": 13.41, "PBE0-D3(BJ)": 13.42, "r²SCAN-D4": 13.98, "B2GP-PLYP-D3(BJ)": 14.17, "CCSD(T)": 14.01}], "agreement": {"margin": 0.05, "all methods": {"on_each_member's_sign": {"agree": 4, "disagree": 0}, "on_each_pair's_order": {"agree": 4, "disagree": 2}}, "PBE0-D3(BJ) against ωB97M-V": {"on_each_member's_sign": {"agree": 4, "disagree": 0}, "on_each_pair's_order": {"agree": 6, "disagree": 0}, "mean_difference": 0.0675, "mean_absolute_difference_as_percent_of_the_mean_size": 0.6, "mean_absolute_difference_in_changes_between_members_as_percent_of_their_mean_size": 37.8}, "r²SCAN-D4 against ωB97M-V": {"on_each_member's_sign": {"agree": 4, "disagree": 0}, "on_each_pair's_order": {"agree": 4, "disagree": 2}, "mean_difference": 0.637, "mean_absolute_difference_as_percent_of_the_mean_size": 4.9, "mean_absolute_difference_in_changes_between_members_as_percent_of_their_mean_size": 73.6}, "B2GP-PLYP-D3(BJ) against ωB97M-V": {"on_each_member's_sign": {"agree": 4, "disagree": 0}, "on_each_pair's_order": {"agree": 6, "disagree": 0}, "mean_difference": 0.515, "mean_absolute_difference_as_percent_of_the_mean_size": 3.9, "mean_absolute_difference_in_changes_between_members_as_percent_of_their_mean_size": 56.1}, "CCSD(T) against ωB97M-V": {"on_each_member's_sign": {"agree": 4, "disagree": 0}, "on_each_pair's_order": {"agree": 6, "disagree": 0}, "mean_difference": 0.572, "mean_absolute_difference_as_percent_of_the_mean_size": 4.4, "mean_absolute_difference_in_changes_between_members_as_percent_of_their_mean_size": 30.5}}}, {"quantity": "the threshold at 0 K of dissociative attachment, with the electron on what remains, in eV", "methods_and_checks": ["A threshold is the least energy that an electron has to bring for the parts at rest, with no barrier or resonance calculated, and a negative one means that the step gives out energy. Single points in PySCF, in a triple-zeta basis with diffuse functions (quadruple zeta for CCSD(T)), on ωB97X-D3(BJ) structures, with a shared spin–orbit shift and, unless the value is vertical, zero-point energy. A member may never have been made. Each ion has the lowest form that any start reached. Other isomers weren't searched for, and may lie lower. Thresholds of attachment aren't checked against measurements."], "members": [{"member": "e⁻ + VO → V⁻ + O", "note": "ωB97M-V is 0.52 eV from CCSD(T) for this value, so the main value is unsure. CCSD(T) is unsure, since its triples move it by 0.76 eV for this value.", "ωB97M-V": 5.6, "PBE0-D3(BJ)": 5.8, "r²SCAN-D4": 6.22, "B2GP-PLYP-D3(BJ)": 6.11, "CCSD(T)": 6.12}, {"member": "e⁻ + VO(OH) → V(OH)⁻ + O", "note": "CCSD(T) is unsure, since its triples move it by 0.73 eV for this value.", "ωB97M-V": 5.56, "PBE0-D3(BJ)": 5.57, "r²SCAN-D4": 5.91, "B2GP-PLYP-D3(BJ)": 5.94, "CCSD(T)": 5.83}, {"member": "e⁻ + VO(OH)2 → V(OH)2⁻ + O", "note": "The methods disagree on the spin of V(OH)2⁻: the quintet is lower in r²SCAN-D4, by up to 0.06 eV. The relaxed V(OH)2⁻ is taken as the triplet in every method. ωB97M-V is 0.59 eV from CCSD(T) for this value, so the main value is unsure. Its own record has more doubts.", "ωB97M-V": 5.46, "PBE0-D3(BJ)": 5.61, "r²SCAN-D4": 6.38, "B2GP-PLYP-D3(BJ)": 6.2, "CCSD(T)": 6.04}, {"member": "e⁻ + VO(OH)3 → V(OH)3⁻ + O", "note": "ωB97M-V is 0.84 eV from CCSD(T) for this value, so the main value is unsure. CCSD(T) is unsure, since its triples move it by 1.72 eV for this value.", "ωB97M-V": 4.82, "PBE0-D3(BJ)": 4.94, "r²SCAN-D4": 5.97, "B2GP-PLYP-D3(BJ)": 5.9, "CCSD(T)": 5.66}], "agreement": {"margin": 0.05, "all methods": {"on_each_member's_sign": {"agree": 4, "disagree": 0}, "on_each_pair's_order": {"agree": 2, "disagree": 3, "too_close_to_tell": 1}}, "PBE0-D3(BJ) against ωB97M-V": {"on_each_member's_sign": {"agree": 4, "disagree": 0}, "on_each_pair's_order": {"agree": 4, "disagree": 0, "too_close_to_tell": 2}, "mean_difference": 0.12, "mean_absolute_difference_as_percent_of_the_mean_size": 2.2, "mean_absolute_difference_in_changes_between_members_as_percent_of_their_mean_size": 24.6}, "r²SCAN-D4 against ωB97M-V": {"on_each_member's_sign": {"agree": 4, "disagree": 0}, "on_each_pair's_order": {"agree": 2, "disagree": 3, "too_close_to_tell": 1}, "mean_difference": 0.76, "mean_absolute_difference_as_percent_of_the_mean_size": 14.2, "mean_absolute_difference_in_changes_between_members_as_percent_of_their_mean_size": 110.7}, "B2GP-PLYP-D3(BJ) against ωB97M-V": {"on_each_member's_sign": {"agree": 4, "disagree": 0}, "on_each_pair's_order": {"agree": 2, "disagree": 2, "too_close_to_tell": 2}, "mean_difference": 0.678, "mean_absolute_difference_as_percent_of_the_mean_size": 12.6, "mean_absolute_difference_in_changes_between_members_as_percent_of_their_mean_size": 95.5}, "CCSD(T) against ωB97M-V": {"on_each_member's_sign": {"agree": 4, "disagree": 0}, "on_each_pair's_order": {"agree": 4, "disagree": 1, "too_close_to_tell": 1}, "mean_difference": 0.553, "mean_absolute_difference_as_percent_of_the_mean_size": 10.3, "mean_absolute_difference_in_changes_between_members_as_percent_of_their_mean_size": 72.5}}}]}